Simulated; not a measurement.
{"property": "core-level binding energies and their shifts (XPS)", "surface": "β-Si₃N₄(0001) with 6.0 NH₂ and 6.0 NH per nm²", "species": "What this step leaves on the surface.", "step": "First ligand exchange, on β-Si₃N₄(0001) with 6.0 NH₂ and 6.0 NH per nm²: AlEt₃ monomer binds at N–H and loses Et as C₂H₆", "equation": "N–H* + AlEt₃ → N–AlEt₂* + C₂H₆", "notation": "A star marks what is bound to the surface. Et is ethyl. AlEt₃ arrives as a monomer. Such compounds can form dimers or chains, and the energies leave out what it takes to part those.", "molecules": ["AlEt₃, triethylaluminium", "C₂H₆, ethane"], "structure_from": "r²SCAN+rVV10 in our DFT code relaxed it, after a search with a learned potential. In that functional the step's energy is -2.06 eV, where a negative one is downhill. That doesn't show that the step occurs, and the product may have lower forms.", "series": ["Core levels after a step on several surfaces: AlEt₃ monomer binds at X–H and loses Et as C₂H₆, changing the surface", "Core levels after a step on β-Si₃N₄(0001) with 6.0 NH₂ and 6.0 NH per nm²: MEt₃ binds at N–H and loses Et as C₂H₆, changing the central atom M", "Core levels after a step on β-Si₃N₄(0001) with 6.0 NH₂ and 6.0 NH per nm²: AlL₃ binds at N–H and loses L as HL, changing the ligand L"], "slab": "The slab was cut from the bulk crystal, with five atomic planes. Its lowest layers are held at the bulk's places, and their cut bonds are capped with H. Its top was annealed with the learned potential PET-MAD-S 1.6, and r²SCAN+rVV10 then chose among several forms. Here its cell has 45 Si, 69 N, 54 H, Al and 4 C in all, on 1.50 nm², which makes 0.67 of the added species per nm². The crystal's own narrow channels run straight through the slab, to its held back.", "definition": "A binding energy is the energy that takes one electron out of that atom's core shell, with the other electrons relaxed and the nuclei held, as in the main line of an X-ray photoelectron spectrum (XPS). It counts from the clean face's vacuum level, with the substrate's own lines held where they are on the clean face, as spectra are aligned in practice. A measured spectrum counts from the sample's Fermi level, and so lies several eV lower, so it's the distances between the lines here, the substrate's included, that compare with one. A shift is this line less the other, so that a positive one is a higher binding energy. Its initial-state part is the change in the depth of the shell's Kohn–Sham level without a hole, and its final-state part is the rest, which is negative where the hole is better screened. Satellites, multiplets and vibrations are left out.", "method": "Plane-wave PAW DFT in VASP 6.6.1, in r²SCAN, HSE06 and PBEsol, all on that one structure, with a cutoff of 450 eV, real-space projectors, Gaussian smearing of 0.05 eV, the Γ point, and the Coulomb kernel cut off across the vacuum. The PAW files are Si_GW, N_GW, H, Al_GW and C. Each energy is the difference of two self-consistent total energies, with and without the hole (ΔSCF). The hole is spherical and has no spin, and the rest of the core is frozen. The runs have no spin. The electron leaves the slab. Our own classical correction turns the thin slab, with a hole in every cell, into a thick solid with one hole. It treats the hole as a charge in a layered dielectric (after Komsa and Pasquarello, Phys. Rev. Lett. 110, 095505, 2013), whose permittivity is the slab's own answer to a field in r²SCAN. With a hole the bands' fillings are held, with few or no empty bands, so VASP's warnings of too few bands and of their order are expected. The energy is minimised until a step gains under 3 meV, or for at most 16 steps (twice, if those still gain over 30), in PBEsol from the ground state's orbitals, and then in each other functional from the last one's. That aims at the state which grows out of the ground state, though where the hole pulls an empty level down, electrons can drift into it. Charges are Bader's, from critic2, and count the hole's own. They're only a rough guide to a shift, since a hole makes its atom's basin swell, and the border between two atoms of one element moves easily. So a species' gain of Bader electrons overstates what the hole draws from the slab, most of all where its atom is bonded to the surface. A bond here is a distance within about 0.4 Å of the sum of two covalent radii. For H that is 0.3 Å, so a line's fragment may be named without an H that bridges to the surface.", "scale": "The calculation gives only differences, so each functional is made to match one measured line of each element, which no shift depends on: Al 2p3/2 at 72.7 eV from the Fermi level in aluminium (as given by Preobrajenski et al., 2021), with HSE06 made to match r²SCAN on AlCl3 gas instead; C 1s at 290.84 eV in CH4 gas (as given by Wang and Chong, 2025); N 1s at 405.52 eV in NH3 gas (as given by Jana and Herbert, 2023); Si 2p3/2 at 107.1 eV in SiH4 gas (our estimate from the 107.3 eV that Ozaki et al., 2016 give for Si 2p, which we take for the doublet's centre). ", "known_errors": "Our lab check was on OH, water and small molecules on oxides, half of them on TiO₂. r²SCAN missed 14 measured shifts between two lines of one element in one sample by 0.30 eV on average, or 11% of their mean size (HSE06 by 0.31 eV and PBEsol by 0.29 eV), and by 1.1 at most, and had the right sign in 14 of the 14 of 0.2 eV or more. It missed 4 distances between lines of unlike elements by 0.34 eV on average, or 0.16% (HSE06 by 0.26 eV and PBEsol by 0.53 eV), and by 0.5 at most. That met our own marks. It had no case like this one, with such a species on this sort of substrate, so these values' errors may be larger. The scale of Al is set in a metallic crystal, and carries over to other materials less well. On such scales r²SCAN's binding energies of gases were off from measurements by -0.1 to +0.1 eV for Sn, -1.2 to -0.3 eV for Ti, -1.1 to -0.3 eV for Cr, +0.3 to +0.4 eV for Fe and +0.2 to +0.9 eV for Co (at most 0.3%), and no other element was tested. A distance between such a line and another element's has that error too, and shifts between like compounds should be surer. On the molecules by which we chose the PAW files, r²SCAN's shifts differed on average from those of all-electron PySCF, whose whole core relaxes, by 0.15 eV for Al (6%; 6 molecules; 0.09 eV in the final-state part alone), 0.05 eV for C (1%; 10 molecules; 0.03 eV in the final-state part alone), 0.04 eV for N (1%; 8 molecules; 0.02 eV in the final-state part alone) and 0.18 eV for Si (7%; 6 molecules; 0.11 eV in the final-state part alone). In tests on a few insulators and semiconductors, a line moved by 0.03 eV on average and 0.16 at most with the holes twice as far apart, at the same coverage (21 holes, in PBEsol); by 0.03 eV on average and 0.10 at most with a thicker slab (9 holes, in PBEsol); by 0.01 eV on average and 0.08 at most with a finer k-mesh (15 holes, in PBEsol); by 0.03 eV on average and 0.13 at most with a cutoff of 600 eV and exact projectors (9 holes, in r²SCAN). Between our thin slabs of one compound, the distance of the substrate's own lines from each other varies by up to about 0.4 eV (0.7 in SrTiO₃). No shift of a surface species from a free molecule was checked against measurements, and such a one also has the error of the face's vacuum level. The lines are for this coverage, and include the field of the species in the other cells. In three PBEsol tests outside metals, a quarter of the coverage moved a line by 0.14 to 0.37 eV, or 14 to 27% of the species' change to the vacuum level. A line also depends on its structure: bonds 0.02 Å shorter moved one molecule's Hf 4f by 0.22 eV.", "substrate": {"about": "Its own lines are of a hole on one atom near the clean slab's middle, which is only 4 Å under its outermost atoms, moved by their initial-state shifts to the mean of that element's atoms there.", "binding_energy_eV": {"Si 2p3/2": {"r²SCAN": 104.67, "HSE06": 104.68, "PBEsol": 104.55}, "N 1s": {"r²SCAN": 400.42, "HSE06": 400.44, "PBEsol": 400.55}}, "standard_deviation_of_those_atoms'_levels_in_r²SCAN_eV": {"Si": 0.05, "N": 0.1}, "electronic_permittivity_in_the_slab's_middle_in_r²SCAN": 4.1, "change_of_the_vacuum_level_from_the_clean_face's_in_r²SCAN_eV": 0.44}, "lines": [{"line": "Al 2p3/2", "atom": "Al1", "which_is": "Al in C4H10Al, bonded to 2 C, and to 3 N of the surface", "atoms_like_it_with_itself": 1, "bond_lengths_ang": {"C": [2.0, 2.02], "surface N": [1.91, 2.21, 2.31]}, "height_over_the_clean_face's_outermost_heavy_atom_ang": 0.3, "binding_energy_eV": {"r²SCAN": 76.51, "HSE06": 76.45, "PBEsol": 76.38}, "shifts": [{"from": "free AlEt3's Al bonded to 3 C", "eV": {"r²SCAN": -2.4, "HSE06": -2.42, "PBEsol": -2.5}, "initial-state_part_in_r²SCAN_eV": -1.05, "final-state_part_in_r²SCAN_eV": -1.35}], "in_r²SCAN": {"bader_charge_without_and_with_the_hole_e": [2.34, 2.4], "species'_gain_of_bader_electrons_with_the_hole": 0.42, "correction_for_the_hole's_images_already_included_eV": 2.19}}, {"line": "C 1s", "atom": "C2", "which_is": "C in C4H10Al, bonded to 2 H, C and Al", "atoms_like_it_with_itself": 2, "bond_lengths_ang": {"H": [1.09, 1.1], "C": [1.53], "Al": [2.0]}, "height_over_the_clean_face's_outermost_heavy_atom_ang": 1.3, "binding_energy_eV": {"r²SCAN": 286.82, "HSE06": 286.85, "PBEsol": 286.95}, "shifts": [{"from": "free AlEt3's C bonded to 2 H, C and Al", "eV": {"r²SCAN": -2.54, "HSE06": -2.55, "PBEsol": -2.53}, "initial-state_part_in_r²SCAN_eV": -1.36, "final-state_part_in_r²SCAN_eV": -1.18}], "in_r²SCAN": {"bader_charge_without_and_with_the_hole_e": [-0.56, -1.29], "species'_gain_of_bader_electrons_with_the_hole": 0.15, "range_of_the_like_atoms'_initial-state_shifts_from_this_one_eV": [0.0, 0.14], "correction_for_the_hole's_images_already_included_eV": 2.28}}, {"line": "C 1s", "atom": "C3", "which_is": "C in C4H10Al, bonded to 3 H and C", "atoms_like_it_with_itself": 2, "bond_lengths_ang": {"H": [1.1, 1.1, 1.1], "C": [1.53]}, "height_over_the_clean_face's_outermost_heavy_atom_ang": 2.0, "binding_energy_eV": {"r²SCAN": 288.58, "HSE06": 288.59, "PBEsol": 288.61}, "shifts": [{"from": "free AlEt3's C bonded to 3 H and C", "eV": {"r²SCAN": -1.77, "HSE06": -1.76, "PBEsol": -1.76}, "initial-state_part_in_r²SCAN_eV": -0.62, "final-state_part_in_r²SCAN_eV": -1.15}], "in_r²SCAN": {"bader_charge_without_and_with_the_hole_e": [0.01, -1.07], "species'_gain_of_bader_electrons_with_the_hole": 0.11, "range_of_the_like_atoms'_initial-state_shifts_from_this_one_eV": [0.0, 0.05], "correction_for_the_hole's_images_already_included_eV": 2.36}}, {"line": "N 1s", "atom": "N4", "which_is": "surface N bonded to 2 H and Si, and to Al of the species", "atoms_like_it_with_itself": 2, "bond_lengths_ang": {"H": [1.02, 1.02], "Si": [1.77], "species Al": [2.31]}, "hydrogen_bonds": ["donated to N, 2.22 Å from the H"], "height_over_the_clean_face's_outermost_heavy_atom_ang": 0.0, "binding_energy_eV": {"r²SCAN": 402.5, "HSE06": 402.49, "PBEsol": 402.48}, "shifts": [{"from": "the substrate's own line", "eV": {"r²SCAN": 2.08, "HSE06": 2.06, "PBEsol": 1.92}, "initial-state_part_in_r²SCAN_eV": 1.3, "final-state_part_in_r²SCAN_eV": 0.78}], "in_r²SCAN": {"bader_charge_without_and_with_the_hole_e": [-1.66, -1.46], "range_of_the_like_atoms'_initial-state_shifts_from_this_one_eV": [0.0, 0.32], "correction_for_the_hole's_images_already_included_eV": 2.1}}, {"line": "N 1s", "atom": "N5", "which_is": "surface N bonded to 2 Si, and to Al of the species", "atoms_like_it_with_itself": 1, "bond_lengths_ang": {"Si": [1.7, 1.7], "species Al": [1.91]}, "height_over_the_clean_face's_outermost_heavy_atom_ang": -1.4, "binding_energy_eV": {"r²SCAN": 399.82, "HSE06": 399.85, "PBEsol": 399.98}, "shifts": [{"from": "the substrate's own line", "eV": {"r²SCAN": -0.6, "HSE06": -0.59, "PBEsol": -0.57}, "initial-state_part_in_r²SCAN_eV": -0.62, "final-state_part_in_r²SCAN_eV": 0.02}], "in_r²SCAN": {"bader_charge_without_and_with_the_hole_e": [-2.32, -1.72], "correction_for_the_hole's_images_already_included_eV": 1.99}}], "agreement_of_the_functionals": {"shifts_whose_sign_they_agree_on": 5, "shifts_whose_sign_they_disagree_on": 0, "their_mean_span": "0.06 eV, or 3% of the shifts' mean size"}, "clean_face's_top_atoms'_binding_energies_in_r²SCAN_eV": ["N bonded to 2 H and Si, 0.0 Å deep: 402.16", "N bonded to H and 2 Si, 1.5 Å deep: 400.95", "N bonded to 3 Si, 1.2 Å deep: 400.59", "N bonded to 3 Si, 2.9 Å deep: 400.64"], "structure": {"about": "In Å, with z along the outward normal. The atoms with lines are numbered, and the rest of the species and the slab's nearest atoms follow.", "cell_ang": [[13.158, 0.0, 0.0], [-6.579, 11.395, 0.0], [0.0, 0.0, 22.0]], "atoms": ["Al1 0.00 0.00 0.00", "C2 -0.18 -1.72 1.02", "C3 1.04 -2.28 1.75", "N4 -2.28 -0.15 -0.28", "N5 0.05 0.85 -1.71", "H 1.54 -1.51 2.36", "H 0.79 -3.10 2.44", "H 1.80 -2.68 1.07", "H -0.70 -2.54 0.54", "H -0.88 -1.35 1.78", "C -1.17 1.61 2.31", "C 0.14 1.21 1.61", "H -1.74 0.73 2.61", "H -1.02 2.20 3.23", "H -1.83 2.20 1.67", "H 0.70 0.59 2.33", "H 0.77 2.10 1.48", "H -2.63 0.34 0.55", "H -2.55 -1.12 -0.19", "Si 0.53 0.01 -3.11", "Si -0.60 2.42 -1.72", "Si -2.93 0.63 -1.73", "H -1.56 -2.74 -1.11", "H -0.67 3.21 0.46", "H 1.42 -2.56 -0.99", "H -0.60 -4.73 0.57", "N -0.09 -4.49 -0.27", "N 2.19 -0.10 -0.24", "H 2.58 -0.68 0.50", "H 0.89 -4.39 -0.08", "H 0.74 3.68 -0.25", "H 2.28 0.86 0.08", "H 4.12 -3.51 0.59", "N -0.23 3.49 -0.41", "H -3.87 3.27 0.55", "N -2.32 2.22 -1.57", "N -0.12 3.21 -3.19", "N -0.13 -1.61 -3.06", "N -2.34 -2.67 -1.77", "N 2.26 -0.19 -3.15", "N 1.89 -2.99 -1.78"]}, "run_times": ["the ground state of a slab in VASP, in PBEsol and then r²SCAN and then HSE06, with its answer to a field (173 atoms): 1,717 s on 16 vCPUs (AMD EPYC).", "a core hole of a slab in VASP, in PBEsol and then r²SCAN and then HSE06, 5 runs (173 atoms): 665 to 1,045 s each on 16 vCPUs (AMD EPYC, Intel Xeon)."]}